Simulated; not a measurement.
{"formula": "Y3Zn9Sn2", "space_group": "Immm", "property": "relaxed structure and formation energy", "method": {"name": "r²SCAN", "program": "dft", "known_error": "On alloys and other crystals with few anions or none in our tests, it missed measured formation enthalpies by 0.05 eV per atom and volumes by 1.5% on average. Its competing phases and elements may have used any of our builds. Put on one zero, their energies agreed within 0.13 meV per atom in nine of ten, but about one magnetic run in fifty ended in another state."}, "notes": ["A learned potential took the relaxation's first steps, and DFT finished it. No distortion of lower symmetry was looked for, except any that an order of spins or orbitals brings, so the crystal may be unstable against one.", "The values with spin–orbit coupling rest on a further run, with no atom moved. All the others leave it out.", "The hull is built from a list of measured and predicted phases of these elements, in the same method. Most of those were relaxed by a learned potential and then loosely by DFT, which in a few left the potential's cell as it was.", "In our tests the cohesive energies of 22 transition metals missed by 0.4 eV per atom on average, and a compound carries its elements' errors in proportion.", "The states at the Fermi level are averaged over about 0.1 eV.", "A label such as Y1 counts that element's sites, in the structure's order.", "The formation energy is relative to hcp Y (ferromagnetic in r²SCAN, unlike the real metal; the moments lower that metal by about 40 meV per Y atom), hcp Zn and grey Sn.", "Our list of phases has no other structure of this formula, so none was compared.", "r²SCAN puts grey tin, the reference for Sn, about 0.1 eV per atom too far below white tin, the metal (against the real difference in Mehl et al., arXiv:2010.07168). So a metal's formation energy can be about 0.1 eV too high for each Sn atom, as our fit to measured intermetallics also finds, with a wide scatter. That changes its energy above the hull only where elemental Sn is a competing phase."], "values": {"formation_energy_eV_per_atom": -0.391, "energy_above_hull_meV_per_atom": 78, "cohesive_energy_eV_per_atom": 2.69, "band_gap_eV": 0.0, "states_at_fermi_level_per_eV_per_atom": 0.36, "unenhanced_sommerfeld_coefficient_mJ_per_K2_per_mol_of_atoms": 0.84, "density_g_per_cm3": 6.84, "volume_Å3_per_atom": 18.94, "magnetic_order": "none", "formation_energy_with_spin_orbit_eV_per_atom": -0.391, "band_gap_with_spin_orbit_eV": 0.0, "states_at_fermi_level_with_spin_orbit_per_eV_per_atom": 0.36, "dimensions_of_bonding": 3, "is_polar": false, "nearest_neighbours_Å": {"Zn–Zn": 2.42, "Zn–Sn": 2.66, "Y–Zn": 3.04}, "neighbours": {"Y1": "12 Zn (8 at 3.18 and 4 at 3.32 Å) and 4 Sn at 3.58 Å", "Y2": "12 Zn at 3.04 to 3.25 Å and 2 Sn at 3.21 Å", "Zn1": "4 Sn at 2.96 Å, 4 Zn at 3.07 Å and 4 Y at 3.22 Å", "Zn2": "6 Zn (3 at 2.53 to 2.55 and 3 at 3.07 to 3.15 Å), 2 Sn at 2.92 Å and 4 Y (2 at 3.17, 1 at 3.25 and 1 at 3.32 Å) [distorted cuboctahedron]", "Zn3": "4 Zn (1 at 2.42, 1 at 2.53 and 2 at 2.55 Å), 1 Sn at 2.66 Å and 4 Y (2 at 3.04 and 2 at 3.18 Å)", "Sn": "8 Zn (2 at 2.66, 4 at 2.92 and 2 at 2.96 Å) and 4 Y (2 at 3.21 and 2 at 3.58 Å) [distorted cuboctahedron]"}, "shortest_distances_of_other_pairs_Å": {"Y–Y": 3.88}, "lowest_mixture_of_other_formulas": [{"formula": "Y2Zn17", "space_group": "R-3m", "share_of_atoms": 0.452, "formation_energy_eV_per_atom": -0.283, "structure_is_from": "the Materials Project"}, {"formula": "YZnSn", "space_group": "P6_3/mmc", "share_of_atoms": 0.357, "formation_energy_eV_per_atom": -0.685, "structure_is_from": "the Materials Project"}, {"formula": "Y2Zn5Sn", "space_group": "Cmcm", "share_of_atoms": 0.191, "formation_energy_eV_per_atom": -0.502, "structure_is_by_analogy": true}], "energy_above_that_mixture_meV_per_atom": 78}, "structure": {"cell": {"a": 4.212, "b": 9.954, "c": 12.646}, "sites": [["Y", "2a", 0, 0, 0], ["Y", "4i", 0, 0, 0.307], ["Zn", "2d", 0.5, 0, 0.5], ["Zn", "8l", 0, 0.2665, 0.1582], ["Zn", "8l", 0, 0.3784, 0.3377], ["Sn", "4h", 0, 0.2091, 0.5]], "relaxed_in": "r²SCAN", "before_relaxation": {"source": "a calculated one from the Alexandria database", "space_group": "Immm", "cell": {"a": 4.298, "b": 9.997, "c": 12.712}, "sites": [["Y", "2a", 0, 0, 0], ["Y", "4i", 0, 0, 0.3056], ["Zn", "2d", 0.5, 0, 0.5], ["Zn", "8l", 0, 0.2657, 0.1555], ["Zn", "8l", 0, 0.3777, 0.3373], ["Sn", "4h", 0, 0.2062, 0.5]]}}, "notes_on_the_results": {"notes": ["No lower state came from starting with parallel spins."]}, "run_times": {"relaxation_and_ground_state": ["The learned potential PET-MAD, first guess at the structure, which DFT may not use (14 atoms): 11 s on 4 vCPUs (Intel Xeon).", "r²SCAN single point, 2 runs (14 atoms): 18 s (135 k-points, light settings) and 26 s (40 k-points, spin-polarised) on 4 vCPUs (Intel Xeon).", "r²SCAN single point, 3 runs (14 atoms): from 8 s (324 k-points) to 15 s (135 k-points, spin-polarised, light settings) on 16 vCPUs, summing to 31 s.", "r²SCAN relaxation (14 atoms, 135 k-points, 5 steps): 10 s on 16 vCPUs (AMD EPYC).", "r²SCAN single point with band energies (14 atoms, 160 k-points, bands at 135 k-points): 15 s on 16 vCPUs (AMD EPYC).", "r²SCAN single point with density of states (14 atoms, 81 k-points, 648-point k-mesh for the density of states): 11 s on 16 vCPUs (AMD EPYC).", "r²SCAN+SOC single point with density of states (14 atoms, 81 k-points, 648-point k-mesh for the density of states): 63 s on 16 vCPUs (Intel Xeon).", "Together these used 38 vCPU-minutes."]}}